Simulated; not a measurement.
{"formula": "Y2RuZn2", "space_group": "Immm", "property": "relaxed structure and formation energy", "method": {"name": "r²SCAN", "program": "our DFT code", "known_error": "On alloys and other crystals with few anions or none in our tests, it missed measured formation enthalpies by 0.05 eV per atom and volumes by 1.5% on average. Its competing phases and elements may have used any of our builds. Put on one zero, their energies agreed within 0.13 meV per atom in nine of ten, but about one magnetic run in fifty ended in another state."}, "notes": ["A learned potential took the relaxation's first steps, and DFT finished it. No distortion of lower symmetry was looked for, except any that an order of spins or orbitals brings, so the crystal may be unstable against one.", "The hull is built from a list of measured and predicted phases of these elements, in the same method. Most of those were relaxed by a learned potential and then loosely by DFT, which in a few left the potential's cell as it was.", "In our tests the cohesive energies of 22 transition metals missed by 0.4 eV per atom on average, and a compound carries its elements' errors in proportion.", "The states at the Fermi level are averaged over about 0.1 eV.", "The formation energy is relative to hcp Y (ferromagnetic in r²SCAN, unlike the real metal; the moments lower that metal by about 40 meV per Y atom), hcp Ru and hcp Zn.", "Our list of phases has no other structure of this formula, so none was compared."], "values": {"formation_energy_eV_per_atom": -0.37, "energy_above_hull_meV_per_atom": 41, "cohesive_energy_eV_per_atom": 3.87, "band_gap_eV": 0.0, "states_at_fermi_level_per_eV_per_atom": 0.61, "unenhanced_sommerfeld_coefficient_mJ_per_K2_per_mol_of_atoms": 1.44, "density_g_per_cm3": 6.75, "volume_Å3_per_atom": 20.16, "magnetic_order": "none", "dimensions_of_bonding": 3, "is_polar": false, "nearest_neighbours_Å": {"Zn–Zn": 2.38, "Ru–Zn": 2.64, "Y–Ru": 2.91}, "neighbours": {"Y": "4 Ru (2 at 2.91 and 2 at 3.67 Å), 6 Zn (2 at 3.06 and 4 at 3.12 Å) and 5 Y (1 at 3.32 and 4 at 3.55 Å)", "Ru": "4 Zn at 2.64 Å and 8 Y (4 at 2.91 and 4 at 3.67 Å) [distorted icosahedron]", "Zn": "2 Zn at 2.38 and 2.40 Å (180° apart), 2 Ru at 2.64 Å and 6 Y (2 at 3.06 and 4 at 3.12 Å)"}, "lowest_mixture_of_other_formulas": [{"formula": "Y2RuZn", "space_group": "P4/mmm", "share_of_atoms": 0.533, "formation_energy_eV_per_atom": -0.396, "structure_is_from": "OQMD"}, {"formula": "Y2RuZn4", "space_group": "P4/nmm", "share_of_atoms": 0.467, "formation_energy_eV_per_atom": -0.427, "structure_is_by_analogy": true}], "energy_above_that_mixture_meV_per_atom": 41}, "structure": {"cell": {"a": 4.711, "b": 4.778, "c": 8.956}, "sites": [["Y", "4i", 0, 0, 0.3148], ["Ru", "2b", 0, 0.5, 0.5], ["Zn", "4g", 0, 0.2494, 0]], "relaxed_in": "r²SCAN", "before_relaxation": {"source": "a calculated one from the Alexandria database", "space_group": "Immm", "cell": {"a": 4.694, "b": 4.897, "c": 8.951}, "sites": [["Y", "4i", 0, 0, 0.3132], ["Ru", "2b", 0, 0.5, 0.5], ["Zn", "4g", 0, 0.2504, 0]]}}, "repeats": [{"of": "relaxation and ground state", "report": ["VASP relaxed Y₂RuZn₂ again in r²SCAN, from our DFT code's structure but with its own starting spins, with VASP's own PAW files and energies of the elements. Our DFT code's values are in brackets.", "It has space group Immm, with a = 4.705 Å (4.711 Å), b = 4.795 Å (4.778 Å), c = 8.948 Å (8.956 Å), and no atom shifted by more than 0.004 Å within the cell.", "Formation energy: −0.371 eV per atom (−0.370).", "Volume: 20.19 Å³ per atom (20.16).", "Gap: 0.00 eV (0.00)."], "run_times": {"this_calculation": ["The learned potential PET-OMat, finite-difference Hessian to precondition DFT's relaxation, 3 runs (5 atoms): 7 to 9 s each on 4 vCPUs (Intel Xeon), summing to 24 s."]}}], "notes_on_the_results": {"notes": ["No lower state came from starting with parallel spins."]}, "run_times": {"relaxation_and_ground_state": ["The learned potential PET-MAD, first guess at the structure, which DFT may not use (5 atoms): 12 s on 4 vCPUs (Intel Xeon).", "Our DFT code, r²SCAN single point, 5 runs (5 atoms): from 12 s (320 k-points, light settings) to 27 s (864 k-points) on 4 vCPUs (Intel Xeon), summing to 90 s.", "Our DFT code, r²SCAN relaxation (5 atoms, 432 k-points, 6 steps): 36 s on 4 vCPUs (Intel Xeon).", "Our DFT code, r²SCAN relaxation (5 atoms, 864 k-points, 5 steps): 9 s on 16 vCPUs (AMD EPYC).", "Our DFT code, r²SCAN single point with band energies (5 atoms, 432 k-points, bands at 326 k-points): 19 s on 4 vCPUs (Intel Xeon).", "Together these used 13 vCPU-minutes."]}}